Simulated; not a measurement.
{"formula": "Ba3Bi2F12", "space_group": "P1", "property": "orbital make-up of the electronic states", "method": {"name": "r²SCAN, with Löwdin's projections of the states", "program": "our DFT code", "known_error": "In our tests on 61 crystals, our DFT code and VASP agreed within 0.05 eV on a centre and 1 point on a share nine times in ten, but another choice of orbitals often changes a share by 10 to 60% of itself, and typically moves a centre by 0.1 eV, or by 0.3 for an early metal's d and 0.7 for a metal's p."}, "notes": ["Our DFT code projects the states on free atoms' orbitals, made orthogonal by Löwdin's method, and our own script averages over energy, so counts and shares are approximate.", "A shell's centre is the mean energy of the middle 80% of its filled states, over all its element's atoms, and its marks are the means around their 10% and 90% points. Its count includes its share of the bonds, so a formally empty shell has one too.", "What a shell has below the lowest energy that is counted, as in the 2s bands of N, O and F, is left out, so its count can be short.", "Energies are from the valence-band top, and states are counted down to −12 eV, or −17 for Ba 5p and Bi 6s. A shell may have gaps between its marks, so its centre is a mean and needn't be a level. Weight in a distant band can pull a mark far out, and the centre too.", "The shares of the highest filled and the lowest empty state are means over any states that are degenerate with them. Those within 0.3 eV can differ, since a flatter band nearby can outweigh that state.", "The rest of the states lies in shells that aren't named, such as most elements' outer s, or in no orbital, as between the atoms. Most metals' empty p shells aren't projected on, so their neighbours' counts and shares take in part of that weight.", "The empty d shell of Ba is projected on for the shares, and not for the counts.", "The d shell of Ba is wide enough to take in part of the neighbours' states, so its weight in the filled states can be too high.", "These states are calculated without spin–orbit coupling, which would split Ba 5p and Bi 6p.", "The remaining notes are on the crystal's structure and ground state.", "Without spin–orbit coupling, the gap in r²SCAN of a compound of Pb, Bi or Po can be far wider than the real one, as it is in PbTe and Bi₂Te₃.", "With spin–orbit coupling a gap in r²SCAN is usually too narrow, so it needn't be nearer the real one than the gap without."], "structure": {"cell": {"a": 4.343, "b": 4.384, "c": 17.652, "alpha": 91.47, "beta": 94.93, "gamma": 119.2}, "sites": [["Ba", "1a", 0, 0, 0], ["Ba", "1a", 0.2251, 0.5906, 0.7953], ["Ba", "1a", 0.4513, 0.1849, 0.59], ["Bi", "1a", 0.7597, 0.9112, 0.4059], ["Bi", "1a", 0.8188, 0.4919, 0.2041], ["F", "1a", 0.041, 0.9208, 0.2901], ["F", "1a", 0.0337, 0.9763, 0.1468], ["F", "1a", 0.0159, 0.3897, 0.4735], ["F", "1a", 0.1464, 0.5386, 0.6455], ["F", "1a", 0.3069, 0.6449, 0.9506], ["F", "1a", 0.3222, 0.052, 0.4361], ["F", "1a", 0.3966, 0.6618, 0.2106], ["F", "1a", 0.5317, 0.2366, 0.7447], ["F", "1a", 0.6958, 0.3521, 0.059], ["F", "1a", 0.7839, 0.3122, 0.3302], ["F", "1a", 0.7475, 0.811, 0.537], ["F", "1a", 0.9195, 0.9452, 0.8479]], "relaxed_in": "r²SCAN", "starting_structure": "a calculated one from the Alexandria database"}, "values": {"filled_shells": {"Ba 5p": {"electrons_per_atom": 5.9, "centre_eV": -8.74, "lower_mark_eV": -8.9, "upper_mark_eV": -7.4}, "Bi 6s": {"electrons_per_atom": 1.8, "centre_eV": -6.63, "lower_mark_eV": -8.7, "upper_mark_eV": -0.2}, "Bi 6p": {"electrons_per_atom": 1.0, "centre_eV": -3.11, "lower_mark_eV": -4.1, "upper_mark_eV": -0.9}, "F 2p": {"electrons_per_atom": 5.7, "centre_eV": -1.58, "lower_mark_eV": -3.4, "upper_mark_eV": -0.7}}, "shares_within_0.3_eV_of_the_valence_band_top_percent": {"F 2p": 76, "Bi 6s": 18, "Bi 6p": 5, "the rest": 1}, "shares_within_0.3_eV_of_the_conduction_band_bottom_percent": {"Bi 6p": 73, "F 2p": 13, "Ba 5d": 2, "Bi 6s": 1, "the rest": 11}, "shares_of_the_highest_filled_state_percent": {"F 2p": 70, "Bi 6s": 22, "Bi 6p": 7, "Ba 5d": 1, "the rest": 1}, "shares_of_the_lowest_empty_state_percent": {"Bi 6p": 72, "F 2p": 14, "Ba 5d": 2, "Bi 6s": 1, "the rest": 11}}, "ground_state": {"method": "r²SCAN", "program": "our DFT code", "energy_above_hull_meV_per_atom": 68, "magnetic_order": "none"}, "notes_on_the_results": {"notes": ["The highest energy at which Ba 5p holds most of the states is −8.44 eV, with no empty range between that and the next filled states."]}, "run_times": {"this_property": ["Our DFT code, r²SCAN single point with density of states, 2 runs (17 atoms, 147 k-points, 900-point k-mesh for the density of states): 2.2 to 2.3 min each on 16 vCPUs (AMD EPYC).", "Of these, the runs added for the analysis of the shells (methods run: r²SCAN) used 36 vCPU-minutes.", "Of these, the runs added for the analysis of the band edges (methods run: r²SCAN) used 37 vCPU-minutes.", "A calculation may also rest on runs that weren't added for it."]}}